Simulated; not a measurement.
{"formula": "MgZnS2", "space_group": "Pna2_1", "property": "band gap under pressure", "method": {"name": "r²SCAN, from cells of slightly less and more volume with the shape and atoms relaxed, at 0 K", "program": "dft", "known_error": "In our tests of r²SCAN on nine mostly stiff crystals without moments, the gap's dE/d ln V was on average 1.0 eV from the measured one and its dE/dP 7 meV per GPa, though a soft crystal's error per GPa can be many times that."}, "notes": ["The remaining notes are on the crystal's structure and ground state.", "The gap in r²SCAN is typically 20 to 30% too narrow, by our tests."], "values": {"gap_slope_with_pressure_meV_per_GPa": 74.1, "gap_slope_with_log_volume_eV": -5.06, "least_direct_gap_slope_with_log_volume_eV": -5.06, "hydrostatic_bulk_modulus_GPa": 68.3}, "structure": {"cell": {"a": 6.774, "b": 7.842, "c": 6.363}, "sites": [["Mg", "4a", 0.0871, 0.1236, 0], ["Zn", "4a", 0.0802, 0.6258, 0.0021], ["S", "4a", 0.0743, 0.6183, 0.3703], ["S", "4a", 0.091, 0.1321, 0.3857]], "relaxed_in": "r²SCAN", "starting_structure": "a calculated one from the Alexandria database"}, "ground_state": {"method": "r²SCAN", "program": "dft", "energy_above_hull_meV_per_atom": 23, "band_gap_eV": 3.49, "magnetic_order": "none"}, "notes_on_the_results": {"notes": ["With 2% less and more volume (steps of 0.02 in ln V), and the shape and atoms relaxed, the pressure changes by +1.42 and −1.31 GPa, which is a bulk modulus of 68.3 GPa. Each 1% of volume changes a by 0.33%, b by 0.34% and c by 0.33%.", "The r²SCAN gap changes by +102 meV when squeezed and by −101 meV when stretched, so dE/d ln V is −5.06 eV and dE/dP is 74.1 meV per GPa.", "The gap stays direct, so the least direct gap has nearly the same slope."]}, "run_times": {"this_property": ["r²SCAN relaxation in a fixed cell, 6 runs (16 atoms, 120 k-points): from 15 s (2 steps) to 53 s (1 step) on 16 vCPUs (AMD EPYC), summing to 3.2 min.", "r²SCAN single point with band energies, 3 runs (16 atoms, 36 k-points): from 10 s to 15 s (both of those: bands at 47 k-points) on 16 vCPUs (AMD EPYC), summing to 36 s.", "Together these used 60 vCPU-minutes."]}}